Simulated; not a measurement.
{"formula": "Ag2RuO4", "space_group": "Pnma", "property": "magnetic ordering temperature, exchange couplings and magnons", "method": {"name": "r²SCAN linear response, with a classical Monte Carlo", "program": "The DFT code and UppASD 6.0.2"}, "notes": ["The spins are turned slightly, with all the electrons free to relax, and the energy is mapped on E = −Σ J e·e over pairs of unit vectors, so a positive J favours parallel spins.", "The magnons are from linear spin-wave theory without anisotropy.", "The Curie–Weiss temperature is much rougher than an ordering temperature, and can have the wrong sign where couplings compete.", "A coupling's neighbours are the number of such pairs that an atom of its first site has, on average.", "With the same couplings, quantum spins S would have mean-field and Curie–Weiss temperatures (S + 1)/S times as large as these classical ones.", "An element's sites are numbered as they come in the structure.", "The remaining notes are on the crystal's structure and ground state.", "r²SCAN can choose the wrong magnetic order, or give one to a crystal that really has none."], "caution": "The crystal's structure or ground state is in some doubt; see the notes after the results.", "values": {"neel_temperature_K": 62, "mean_field_temperature_K": 86, "curie_weiss_temperature_K": -88, "model_keeps_the_order": true, "magnon_bandwidth_meV": 29, "fastest_magnon_speed_km_per_s": 17, "slowest_magnon_speed_km_per_s": 8.1, "mean_spins_with_what_they_induce_μB": {"Ru": 1.89}, "chief_couplings": [{"pair": "Ru–Ru", "distance_Å": 3.54, "neighbours": 2, "spins": "parallel", "J_meV": 0.67}, {"pair": "Ru–Ru", "distance_Å": 5.42, "neighbours": 4, "spins": "opposed", "J_meV": -0.99}, {"pair": "Ru–Ru", "distance_Å": 6.42, "neighbours": 2, "spins": "opposed", "J_meV": -0.8}, {"pair": "Ru–Ru", "distance_Å": 6.45, "neighbours": 2, "spins": "opposed", "J_meV": -6.05}, {"pair": "Ru–Ru", "distance_Å": 6.49, "neighbours": 2, "spins": "opposed", "J_meV": -2.43}, {"pair": "Ru–Ru", "distance_Å": 7.07, "neighbours": 2, "spins": "parallel", "J_meV": -1.08}]}, "structure": {"cell": {"a": 7.074, "b": 9.338, "c": 5.492}, "sites": [["Ag", "8d", 0.0372, 0.0764, 0.2237], ["Ru", "4c", 0.2543, 0.25, 0.7527], ["O", "4c", 0.0032, 0.25, 0.9185], ["O", "4c", 0.3531, 0.25, 0.0475], ["O", "8d", 0.2049, 0.0804, 0.6141]], "relaxed_in": "r²SCAN", "starting_structure": "a calculated one from the Open Quantum Materials Database"}, "ground_state": {"method": "r²SCAN", "program": "dft", "energy_above_hull_meV_per_atom": 0, "magnetic_order": "antiferromagnetic"}, "notes_on_the_results": {"notes": ["In this calculation it is an insulator. The moments on O2 (0.23 μB) and O3 (0.16 μB) count as induced, and not as spins. Induced moments are by Hirshfeld's partitioning.", "All of one atom's couplings add up to: Ru +22.4 meV. In such a sum each counts as positive where it favours this order. The model fades them out between 7 and 14 Å, and each sum is of the faded ones, though the chief couplings are given whole. In the model, parallel spins lie 22 meV per spin above this order, with the structure held.", "In the model this order is stable against every small turn, so no spiral, canting or other order lies lower.", "The response is on a k-mesh of 90 points, with a smearing of 0.05 eV.", "Moments on 4d and 5d elements, here Ru, often shrink when they're turned far, which this model leaves out.", "The remaining notes are on the crystal's structure and ground state.", "Without a U, the gap in r²SCAN of a compound with moments on an open d shell can be several times too narrow.", "The ground state leaves out spin–orbit coupling, which is strong on Ru, and can change or remove the moments, and with them the order and any gap."]}, "run_times": {"this_property": ["r²SCAN single point (28 atoms, 54 k-points, spin-polarised, light settings): 24 s on 16 vCPUs (Intel Xeon).", "r²SCAN single point with exchange couplings (28 atoms, 90 k-points, spin-polarised): 6.6 min on 16 vCPUs (Intel Xeon).", "UppASD, classical Heisenberg Monte Carlo temperature scan with the model's ground state and spin waves (4 spins and 216 couplings per cell, supercells of some thousands of spins): 1.8 min on 2 vCPUs (AMD EPYC).", "Together these used 1.9 vCPU-hours."]}}